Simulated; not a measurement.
{"material": "amorphous CaHfO₃ on GaN", "family": "amorphous insulators on GaN and silicon carbide", "design": {"channel": "GaN", "host": "Hf", "guest": "Ca", "share": 0.5, "nitrogen": 0}, "what": "one periodic stack of amorphous CaHfO₃ and GaN(0001), with two interfaces", "formula": "Ca22Ga120Hf22H18N120O75", "method": "Quenched from the melt with the learned potential PET-MAD, and partly relaxed in r²SCAN with the channel's inner planes held. The barriers use this stack's line-up, HSE06 edges for the channel, and dielectric-dependent PBE0 edges for the vibrating glass. The channel is two mirrored halves, whose backs are capped with hydrogen and face each other across a gap.", "check_against_measurements": {"summary": "Barriers for holes were compared with 18 photoemission values from three groups, mostly of simple oxides on GaN. A change of insulator within one group's values was 0.63 eV off, against 1.03 eV for predicting no change, but among the metal oxides alone it was hardly better than predicting no change. Barriers for electrons failed the same check (1.6 eV off, no better than no change), and oxynitrides, the interface's own dipole and the other properties are unchecked.", "properties": {"barrier for holes": {"bar": "missed, with an error in a change of 0.63 eV, where 0.5 was allowed and predicting no change gives 1.03", "least_change_taken_as_resolved": "0.65 eV"}}, "failed": {"barrier for electrons": "an error in a change of 1.63 eV, against a bar of 0.50 and 1.60 for predicting no change"}}, "known_limit": "Against 12 measured cases on GaN and SiC, ten of this method's conduction edges were within about 0.8 eV, as often high as low. MgO's was about 3 eV too low, and that of an oxide of Al and Ti 1.5 eV too high. So a change in the barrier for electrons between insulators was no better than predicting none.", "caveats": ["By our own rule, a cell is partly crystallised if its cations' strongest Bragg peak is over half a perfect crystal's. Glassy ones have 0.15 to 0.4 of it, and some lie between.", "The hybrid's gaps of these glasses can miss those of real films by about 2 eV either way. Silica's is 9.9 eV against a measured 8.9 (Afanas'ev and Stesmans, 2000), and MgO's barriers on GaN are 2.3 eV for holes and 0.1 for electrons, against a measured 1.2 and 2.8 (Supardan and colleagues, 2019)."], "against_photoemission": "This very pair wasn't compared. In the check's HfO₂ on GaN, the barrier for holes is 0.31 eV above the median of 2 series of measurements (whose values span 1.3 eV). This design may miss by another amount.", "quench_ps": 13.8, "partly_crystallised": false, "strongest_bragg_peak_of_the_cations": 0.326, "barriers_ev": {"electrons": 1.832, "holes": 0.959}, "r2scan_gap_at_one_k_point_ev": 2.137, "largest_force_left_ev_angstrom": 0.103, "structure_from_learned_potential": {"lattice_angstrom": [[9.567, 5.524, 0.0], [-9.567, 5.524, 0.0], [0.0, 0.0, 46.583]], "sites_fractional": [["Ga", 0.9991, 0.5013, 0.6038], ["Ga", 0.1679, 0.8313, 0.603], ["Ga", 0.0024, 0.0025, 0.5941], ["Ga", 0.1609, 0.3358, 0.6022], ["Ga", 0.3346, 0.6692, 0.5942], ["Ga", 0.3266, 0.1606, 0.6008], ["Ga", 0.4889, 0.4879, 0.604], ["Ga", 0.6703, 0.8258, 0.6046], ["Ga", 0.4992, 0.0047, 0.6043], ["Ga", 0.6679, 0.3409, 0.6044], ["Ga", 0.8392, 0.6682, 0.6038], ["Ga", 0.8197, 0.1556, 0.6034], ["N", 0.1657, 0.6646, 0.5874], ["N", 0.3322, 0.996, 0.5883], ["N", 0.1647, 0.1727, 0.5867], ["N", 0.3305, 0.4994, 0.5878], ["N", 0.5057, 0.8365, 0.59], ["N", 0.4946, 0.3279, 0.5885], ["N", 0.6629, 0.6568, 0.5905], ["N", 0.8301, 0.9946, 0.5882], ["N", 0.6626, 0.1694, 0.5891], ["N", 0.8371, 0.504, 0.5885], ["N", 0.0034, 0.8354, 0.5879], ["N", 0.9899, 0.328, 0.5898], ["Ga", 0.1642, 0.6658, 0.5455], ["Ga", 0.3336, 0.9993, 0.5467], ["Ga", 0.1682, 0.169, 0.545], ["Ga", 0.3336, 0.4982, 0.5456], ["Ga", 0.5031, 0.8365, 0.5464], ["Ga", 0.5004, 0.333, 0.5469], ["Ga", 0.6662, 0.6647, 0.5478], ["Ga", 0.8313, 0.9998, 0.5458], ["Ga", 0.666, 0.168, 0.5473], ["Ga", 0.8335, 0.5, 0.547], ["Ga", 0.0001, 0.8313, 0.5457], ["Ga", 0.998, 0.3327, 0.5475], ["N", 0.0, 0.5, 0.5328], ["N", 0.1667, 0.8333, 0.5328], ["N", 0.0, 0.0, 0.5328], ["N", 0.1667, 0.3333, 0.5328], ["N", 0.3333, 0.6667, 0.5328], ["N", 0.3333, 0.1667, 0.5328], ["N", 0.5, 0.5, 0.5328], ["N", 0.6667, 0.8333, 0.5328], ["N", 0.5, 0.0, 0.5328], ["N", 0.6667, 0.3333, 0.5328], ["N", 0.8333, 0.6667, 0.5328], ["N", 0.8333, 0.1667, 0.5328], ["Ga", 0.0, 0.5, 0.4908], ["Ga", 0.1667, 0.8333, 0.4908], ["Ga", 0.0, 0.0, 0.4908], ["Ga", 0.1667, 0.3333, 0.4908], ["Ga", 0.3333, 0.6667, 0.4908], ["Ga", 0.3333, 0.1667, 0.4908], ["Ga", 0.5, 0.5, 0.4908], ["Ga", 0.6667, 0.8333, 0.4908], ["Ga", 0.5, 0.0, 0.4908], ["Ga", 0.6667, 0.3333, 0.4908], ["Ga", 0.8333, 0.6667, 0.4908], ["Ga", 0.8333, 0.1667, 0.4908], ["N", 0.1667, 0.6667, 0.4771], ["N", 0.3333, 1.0, 0.4771], ["N", 0.1667, 0.1667, 0.4771], ["N", 0.3333, 0.5, 0.4771], ["N", 0.5, 0.8333, 0.4771], ["N", 0.5, 0.3333, 0.4771], ["N", 0.6667, 0.6667, 0.4771], ["N", 0.8333, 1.0, 0.4771], ["N", 0.6667, 0.1667, 0.4771], ["N", 0.8333, 0.5, 0.4771], ["N", 0.0, 0.8333, 0.4771], ["N", 1.0, 0.3333, 0.4771], ["Ga", 0.1667, 0.6667, 0.4351], ["Ga", 0.3333, 1.0, 0.4351], ["Ga", 0.1667, 0.1667, 0.4351], ["Ga", 0.3333, 0.5, 0.4351], ["Ga", 0.5, 0.8333, 0.4351], ["Ga", 0.5, 0.3333, 0.4351], ["Ga", 0.6667, 0.6667, 0.4351], ["Ga", 0.8333, 1.0, 0.4351], ["Ga", 0.6667, 0.1667, 0.4351], ["Ga", 0.8333, 0.5, 0.4351], ["Ga", 0.0, 0.8333, 0.4351], ["Ga", 1.0, 0.3333, 0.4351], ["N", 0.0, 0.5, 0.4213], ["N", 0.1667, 0.8333, 0.4213], ["N", 0.0, 0.0, 0.4213], ["N", 0.1667, 0.3333, 0.4213], ["N", 0.3333, 0.6667, 0.4213], ["N", 0.3333, 0.1667, 0.4213], ["N", 0.5, 0.5, 0.4213], ["N", 0.6667, 0.8333, 0.4213], ["N", 0.5, 0.0, 0.4213], ["N", 0.6667, 0.3333, 0.4213], ["N", 0.8333, 0.6667, 0.4213], ["N", 0.8333, 0.1667, 0.4213], ["Ga", 0.0, 0.5, 0.3793], ["Ga", 0.1667, 0.8333, 0.3793], ["Ga", 0.0, 0.0, 0.3793], ["Ga", 0.1667, 0.3333, 0.3793], ["Ga", 0.3333, 0.6667, 0.3793], ["Ga", 0.3333, 0.1667, 0.3793], ["Ga", 0.5, 0.5, 0.3793], ["Ga", 0.6667, 0.8333, 0.3793], ["Ga", 0.5, 0.0, 0.3793], ["Ga", 0.6667, 0.3333, 0.3793], ["Ga", 0.8333, 0.6667, 0.3793], ["Ga", 0.8333, 0.1667, 0.3793], ["N", 0.1667, 0.6667, 0.3656], ["N", 0.3333, 1.0, 0.3656], ["N", 0.1667, 0.1667, 0.3656], ["N", 0.3333, 0.5, 0.3656], ["N", 0.5, 0.8333, 0.3656], ["N", 0.5, 0.3333, 0.3656], ["N", 0.6667, 0.6667, 0.3656], ["N", 0.8333, 1.0, 0.3656], ["N", 0.6667, 0.1667, 0.3656], ["N", 0.8333, 0.5, 0.3656], ["N", 0.0, 0.8333, 0.3656], ["N", 1.0, 0.3333, 0.3656], ["H", 0.3333, 1.0, 0.3437], ["H", 0.1667, 0.1667, 0.3437], ["H", 0.3333, 0.5, 0.3437], ["H", 0.5, 0.8333, 0.3437], ["H", 0.6667, 0.6667, 0.3437], ["H", 0.6667, 0.1667, 0.3437], ["H", 0.8333, 0.5, 0.3437], ["H", 0.0, 0.8333, 0.3437], ["H", 1.0, 0.3333, 0.3437], ["Ga", 0.0009, 0.5024, 0.0021], ["Ga", 0.1653, 0.8342, 0.0034], ["Ga", 0.0075, 0.0072, 0.9996], ["Ga", 0.1706, 0.3368, 0.9987], ["Ga", 0.3402, 0.6712, 0.0011], ["Ga", 0.3362, 0.1719, 0.9997], ["Ga", 0.503, 0.5037, 0.0009], ["Ga", 0.669, 0.8374, 0.9998], ["Ga", 0.5013, 0.0061, 0.0019], ["Ga", 0.6716, 0.3368, 0.9984], ["Ga", 0.8324, 0.6733, 0.001], ["Ga", 0.8333, 0.1693, 0.9975], ["N", 0.1705, 0.6682, 0.0143], ["N", 0.3318, 0.0036, 0.0147], ["N", 0.1718, 0.1734, 0.0139], ["N", 0.335, 0.5016, 0.0142], ["N", 0.5036, 0.839, 0.0141], ["N", 0.5045, 0.336, 0.013], ["N", 0.6671, 0.6714, 0.0146], ["N", 0.837, 0.0048, 0.0124], ["N", 0.6705, 0.1718, 0.0139], ["N", 0.8349, 0.5055, 0.0138], ["N", 0.0004, 0.8383, 0.0148], ["N", 0.0015, 0.3342, 0.0128], ["Ga", 0.1675, 0.6665, 0.0563], ["Ga", 0.3335, 0.0012, 0.0562], ["Ga", 0.1676, 0.1678, 0.0556], ["Ga", 0.3331, 0.4995, 0.0558], ["Ga", 0.5008, 0.834, 0.0559], ["Ga", 0.5009, 0.3334, 0.0553], ["Ga", 0.6667, 0.6675, 0.0561], ["Ga", 0.8339, 0.001, 0.0549], ["Ga", 0.6682, 0.1681, 0.0555], ["Ga", 0.8328, 0.5004, 0.0557], ["Ga", 0.9995, 0.8343, 0.0562], ["Ga", 0.0001, 0.3324, 0.0552], ["N", 0.0, 0.5, 0.0695], ["N", 0.1667, 0.8333, 0.0695], ["N", 0.0, 0.0, 0.0695], ["N", 0.1667, 0.3333, 0.0695], ["N", 0.3333, 0.6667, 0.0695], ["N", 0.3333, 0.1667, 0.0695], ["N", 0.5, 0.5, 0.0695], ["N", 0.6667, 0.8333, 0.0695], ["N", 0.5, 0.0, 0.0695], ["N", 0.6667, 0.3333, 0.0695], ["N", 0.8333, 0.6667, 0.0695], ["N", 0.8333, 0.1667, 0.0695], ["Ga", 0.0, 0.5, 0.1115], ["Ga", 0.1667, 0.8333, 0.1115], ["Ga", 0.0, 0.0, 0.1115], ["Ga", 0.1667, 0.3333, 0.1115], ["Ga", 0.3333, 0.6667, 0.1115], ["Ga", 0.3333, 0.1667, 0.1115], ["Ga", 0.5, 0.5, 0.1115], ["Ga", 0.6667, 0.8333, 0.1115], ["Ga", 0.5, 0.0, 0.1115], ["Ga", 0.6667, 0.3333, 0.1115], ["Ga", 0.8333, 0.6667, 0.1115], ["Ga", 0.8333, 0.1667, 0.1115], ["N", 0.1667, 0.6667, 0.1252], ["N", 0.3333, 1.0, 0.1252], ["N", 0.1667, 0.1667, 0.1252], ["N", 0.3333, 0.5, 0.1252], ["N", 0.5, 0.8333, 0.1252], ["N", 0.5, 0.3333, 0.1252], ["N", 0.6667, 0.6667, 0.1252], ["N", 0.8333, 1.0, 0.1252], ["N", 0.6667, 0.1667, 0.1252], ["N", 0.8333, 0.5, 0.1252], ["N", 0.0, 0.8333, 0.1252], ["N", 1.0, 0.3333, 0.1252], ["Ga", 0.1667, 0.6667, 0.1673], ["Ga", 0.3333, 1.0, 0.1673], ["Ga", 0.1667, 0.1667, 0.1673], ["Ga", 0.3333, 0.5, 0.1673], ["Ga", 0.5, 0.8333, 0.1673], ["Ga", 0.5, 0.3333, 0.1673], ["Ga", 0.6667, 0.6667, 0.1673], ["Ga", 0.8333, 1.0, 0.1673], ["Ga", 0.6667, 0.1667, 0.1673], ["Ga", 0.8333, 0.5, 0.1673], ["Ga", 0.0, 0.8333, 0.1673], ["Ga", 1.0, 0.3333, 0.1673], ["N", 0.0, 0.5, 0.181], ["N", 0.1667, 0.8333, 0.181], ["N", 0.0, 0.0, 0.181], ["N", 0.1667, 0.3333, 0.181], ["N", 0.3333, 0.6667, 0.181], ["N", 0.3333, 0.1667, 0.181], ["N", 0.5, 0.5, 0.181], ["N", 0.6667, 0.8333, 0.181], ["N", 0.5, 0.0, 0.181], ["N", 0.6667, 0.3333, 0.181], ["N", 0.8333, 0.6667, 0.181], ["N", 0.8333, 0.1667, 0.181], ["Ga", 0.0, 0.5, 0.223], ["Ga", 0.1667, 0.8333, 0.223], ["Ga", 0.0, 0.0, 0.223], ["Ga", 0.1667, 0.3333, 0.223], ["Ga", 0.3333, 0.6667, 0.223], ["Ga", 0.3333, 0.1667, 0.223], ["Ga", 0.5, 0.5, 0.223], ["Ga", 0.6667, 0.8333, 0.223], ["Ga", 0.5, 0.0, 0.223], ["Ga", 0.6667, 0.3333, 0.223], ["Ga", 0.8333, 0.6667, 0.223], ["Ga", 0.8333, 0.1667, 0.223], ["N", 0.1667, 0.6667, 0.2368], ["N", 0.3333, 1.0, 0.2368], ["N", 0.1667, 0.1667, 0.2368], ["N", 0.3333, 0.5, 0.2368], ["N", 0.5, 0.8333, 0.2368], ["N", 0.5, 0.3333, 0.2368], ["N", 0.6667, 0.6667, 0.2368], ["N", 0.8333, 1.0, 0.2368], ["N", 0.6667, 0.1667, 0.2368], ["N", 0.8333, 0.5, 0.2368], ["N", 0.0, 0.8333, 0.2368], ["N", 1.0, 0.3333, 0.2368], ["H", 0.3333, 1.0, 0.2587], ["H", 0.1667, 0.1667, 0.2587], ["H", 0.3333, 0.5, 0.2587], ["H", 0.5, 0.8333, 0.2587], ["H", 0.6667, 0.6667, 0.2587], ["H", 0.6667, 0.1667, 0.2587], ["H", 0.8333, 0.5, 0.2587], ["H", 0.0, 0.8333, 0.2587], ["H", 1.0, 0.3333, 0.2587], ["Ca", 0.9288, 0.6158, 0.798], ["O", 0.5813, 0.5759, 0.9014], ["Hf", 0.2521, 0.5387, 0.7718], ["Hf", 0.0816, 0.21, 0.7203], ["O", 0.0883, 0.5442, 0.7915], ["O", 0.9266, 0.5699, 0.75], ["Ca", 0.9566, 0.3004, 0.6606], ["Ca", 0.7622, 0.3388, 0.8528], ["Ca", 0.5235, 0.7127, 0.722], ["O", 0.5884, 0.5583, 0.71], ["O", 0.2251, 0.7704, 0.8628], ["O", 0.1498, 0.6689, 0.9156], ["O", 0.1668, 0.8037, 0.6411], ["O", 0.9243, 0.0722, 0.7487], ["Hf", 0.6107, 0.9312, 0.667], ["O", 0.0361, 0.0324, 0.9607], ["Hf", 0.6687, 0.9877, 0.8331], ["O", 0.3214, 0.7114, 0.7442], ["O", 0.2535, 0.3809, 0.6994], ["O", 0.6618, 0.8341, 0.9597], ["O", 0.2602, 0.1199, 0.6374], ["O", 0.8618, 0.6842, 0.6972], ["O", 0.0208, 0.5165, 0.6429], ["O", 0.5204, 0.5208, 0.9618], ["O", 0.8682, 0.5178, 0.9101], ["O", 0.2039, 0.3927, 0.8036], ["Hf", 0.2143, 0.059, 0.7753], ["O", 0.3692, 0.7118, 0.8002], ["Ca", 0.6273, 0.0157, 0.9306], ["O", 0.2095, 0.1542, 0.7407], ["O", 0.6886, 0.8222, 0.6436], ["Hf", 0.982, 0.6756, 0.9392], ["O", 0.2031, 0.3531, 0.8591], ["Hf", 0.2626, 0.2678, 0.8248], ["O", 0.5792, 0.0245, 0.8011], ["Hf", 0.1732, 0.5171, 0.9375], ["Ca", 0.8631, 0.8919, 0.9332], ["O", 0.7855, 0.114, 0.642], ["Ca", 0.602, 0.2193, 0.7798], ["O", 0.3367, 0.5817, 0.9092], ["Hf", 0.4407, 0.8676, 0.7739], ["O", 0.0952, 0.1123, 0.8013], ["O", 0.2315, 0.0466, 0.9098], ["Ca", 0.6132, 0.242, 0.6777], ["O", 0.4824, 0.0172, 0.9634], ["Ca", 0.3622, 0.026, 0.8696], ["O", 0.0203, 0.3663, 0.9158], ["O", 0.8768, 0.7043, 0.6424], ["O", 0.2445, 0.108, 0.8483], ["Ca", 0.3079, 0.9882, 0.669], ["O", 0.3527, 0.6593, 0.9614], ["O", 0.4407, 0.4512, 0.6425], ["Ca", 0.052, 0.9638, 0.8718], ["Ca", 0.5407, 0.3806, 0.932], ["Ca", 0.6973, 0.6747, 0.8546], ["O", 0.0052, 0.0903, 0.9032], ["Ca", 0.9001, 0.8941, 0.675], ["O", 0.6801, 0.387, 0.6417], ["Hf", 0.3108, 0.9823, 0.9416], ["O", 0.0059, 0.5129, 0.9614], ["O", 0.388, 0.25, 0.7939], ["O", 0.3351, 0.169, 0.959], ["O", 0.1362, 0.8345, 0.6948], ["O", 0.9117, 0.2342, 0.7058], ["Ca", 0.9834, 0.2564, 0.8754], ["Ca", 0.248, 0.5589, 0.673], ["Ca", 0.2049, 0.5648, 0.8338], ["O", 0.4065, 0.9411, 0.9104], ["O", 0.6155, 0.8981, 0.7542], ["Hf", 0.0238, 0.6513, 0.8771], ["O", 0.4073, 0.2306, 0.6873], ["Hf", 0.2812, 0.2745, 0.6639], ["O", 0.7371, 0.9159, 0.6996], ["O", 0.828, 0.1787, 0.8365], ["O", 0.8463, 0.7021, 0.9617], ["Hf", 0.9285, 0.4096, 0.7293], ["O", 0.5821, 0.8238, 0.9066], ["O", 0.4978, 0.0066, 0.6438], ["O", 0.9888, 0.4784, 0.8576], ["O", 0.1796, 0.3461, 0.9585], ["O", 0.6062, 0.0576, 0.7004], ["O", 0.0969, 0.3794, 0.7466], ["Hf", 0.013, 0.6728, 0.6698], ["O", 0.4748, 0.4483, 0.8382], ["Hf", 0.1708, 0.1784, 0.9309], ["O", 0.9824, 0.7926, 0.9067], ["Hf", 0.8341, 0.3349, 0.9324], ["O", 0.5942, 0.3881, 0.7551], ["Ca", 0.9771, 0.2497, 0.7884], ["O", 0.0783, 0.1214, 0.6824], ["O", 0.336, 0.329, 0.9091], ["Hf", 0.7505, 0.5607, 0.7308], ["Hf", 0.5627, 0.4735, 0.7901], ["O", 0.4229, 0.654, 0.858], ["O", 0.0574, 0.8621, 0.7744], ["O", 0.92, 0.7087, 0.8499], ["O", 0.7503, 0.8656, 0.8277], ["Ca", 0.1371, 0.7627, 0.7381], ["Ca", 0.8669, 0.8897, 0.782], ["O", 0.3538, 0.9888, 0.7664], ["Hf", 0.3983, 0.7785, 0.8856], ["O", 0.4468, 0.7538, 0.6792], ["Ca", 0.414, 0.355, 0.7277], ["O", 0.723, 0.2216, 0.8998], ["O", 0.1557, 0.8251, 0.9631], ["O", 0.8159, 0.1758, 0.9582], ["O", 0.6937, 0.3516, 0.959], ["O", 0.7361, 0.6485, 0.7737], ["O", 0.7606, 0.4016, 0.7095], ["O", 0.524, 0.9529, 0.8612], ["O", 0.1612, 0.3481, 0.6413], ["O", 0.7931, 0.2359, 0.7564], ["Ca", 0.6568, 0.5693, 0.6632], ["O", 0.0586, 0.5469, 0.6986], ["Hf", 0.7476, 0.0621, 0.729], ["Hf", 0.3924, 0.4737, 0.8775], ["Hf", 0.5178, 0.6655, 0.9364], ["O", 0.6992, 0.4185, 0.8117], ["O", 0.4296, 0.5175, 0.7659]]}, "structure_after_r2scan": {"lattice_angstrom": [[9.567, 5.524, 0.0], [-9.567, 5.524, 0.0], [0.0, 0.0, 46.583]], "sites_fractional": [["Ga", 0.9991, 0.5005, 0.6031], ["Ga", 0.1648, 0.8311, 0.6036], ["Ga", 0.0025, 0.0022, 0.5949], ["Ga", 0.1595, 0.3326, 0.603], ["Ga", 0.3333, 0.668, 0.595], ["Ga", 0.3272, 0.1588, 0.6009], ["Ga", 0.4881, 0.4861, 0.6044], ["Ga", 0.6708, 0.8252, 0.6035], ["Ga", 0.4974, 0.0011, 0.6046], ["Ga", 0.6675, 0.3361, 0.6039], ["Ga", 0.8365, 0.6649, 0.6045], ["Ga", 0.8184, 0.1543, 0.604], ["N", 0.1658, 0.6661, 0.5876], ["N", 0.3308, 0.9934, 0.5883], ["N", 0.1655, 0.1716, 0.5868], ["N", 0.329, 0.4978, 0.5886], ["N", 0.5048, 0.8345, 0.5898], ["N", 0.4951, 0.3268, 0.5886], ["N", 0.6615, 0.6545, 0.5903], ["N", 0.831, 0.9957, 0.5881], ["N", 0.6607, 0.1651, 0.5889], ["N", 0.8356, 0.5018, 0.5884], ["N", 0.9998, 0.8332, 0.5883], ["N", 0.9899, 0.3264, 0.5898], ["Ga", 0.1646, 0.6664, 0.5459], ["Ga", 0.3335, 0.9989, 0.5469], ["Ga", 0.1681, 0.1689, 0.5454], ["Ga", 0.3333, 0.498, 0.5462], ["Ga", 0.5027, 0.8362, 0.5467], ["Ga", 0.5004, 0.3328, 0.5472], ["Ga", 0.6661, 0.6641, 0.5479], ["Ga", 0.8318, 0.0003, 0.5461], ["Ga", 0.6657, 0.1673, 0.5474], ["Ga", 0.8333, 0.5, 0.5472], ["Ga", 0.9997, 0.8312, 0.5462], ["Ga", 0.9978, 0.3322, 0.5477], ["N", 0.0, 0.5, 0.5328], ["N", 0.1667, 0.8333, 0.5328], ["N", 0.0, 0.0, 0.5328], ["N", 0.1667, 0.3333, 0.5328], ["N", 0.3333, 0.6667, 0.5328], ["N", 0.3333, 0.1667, 0.5328], ["N", 0.5, 0.5, 0.5328], ["N", 0.6667, 0.8333, 0.5328], ["N", 0.5, 0.0, 0.5328], ["N", 0.6667, 0.3333, 0.5328], ["N", 0.8333, 0.6667, 0.5328], ["N", 0.8333, 0.1667, 0.5328], ["Ga", 0.0, 0.5, 0.4908], ["Ga", 0.1667, 0.8333, 0.4908], ["Ga", 0.0, 0.0, 0.4908], ["Ga", 0.1667, 0.3333, 0.4908], ["Ga", 0.3333, 0.6667, 0.4908], ["Ga", 0.3333, 0.1667, 0.4908], ["Ga", 0.5, 0.5, 0.4908], ["Ga", 0.6667, 0.8333, 0.4908], ["Ga", 0.5, 0.0, 0.4908], ["Ga", 0.6667, 0.3333, 0.4908], ["Ga", 0.8333, 0.6667, 0.4908], ["Ga", 0.8333, 0.1667, 0.4908], ["N", 0.1667, 0.6667, 0.4771], ["N", 0.3333, 1.0, 0.4771], ["N", 0.1667, 0.1667, 0.4771], ["N", 0.3333, 0.5, 0.4771], ["N", 0.5, 0.8333, 0.4771], ["N", 0.5, 0.3333, 0.4771], ["N", 0.6667, 0.6667, 0.4771], ["N", 0.8333, 1.0, 0.4771], ["N", 0.6667, 0.1667, 0.4771], ["N", 0.8333, 0.5, 0.4771], ["N", 0.0, 0.8333, 0.4771], ["N", 1.0, 0.3333, 0.4771], ["Ga", 0.1667, 0.6667, 0.4351], ["Ga", 0.3333, 1.0, 0.4351], ["Ga", 0.1667, 0.1667, 0.4351], ["Ga", 0.3333, 0.5, 0.4351], ["Ga", 0.5, 0.8333, 0.4351], ["Ga", 0.5, 0.3333, 0.4351], ["Ga", 0.6667, 0.6667, 0.4351], ["Ga", 0.8333, 1.0, 0.4351], ["Ga", 0.6667, 0.1667, 0.4351], ["Ga", 0.8333, 0.5, 0.4351], ["Ga", 0.0, 0.8333, 0.4351], ["Ga", 1.0, 0.3333, 0.4351], ["N", 0.0, 0.5, 0.4213], ["N", 0.1667, 0.8333, 0.4213], ["N", 0.0, 0.0, 0.4213], ["N", 0.1667, 0.3333, 0.4213], ["N", 0.3333, 0.6667, 0.4213], ["N", 0.3333, 0.1667, 0.4213], ["N", 0.5, 0.5, 0.4213], ["N", 0.6667, 0.8333, 0.4213], ["N", 0.5, 0.0, 0.4213], ["N", 0.6667, 0.3333, 0.4213], ["N", 0.8333, 0.6667, 0.4213], ["N", 0.8333, 0.1667, 0.4213], ["Ga", 0.0, 0.5, 0.3793], ["Ga", 0.1667, 0.8333, 0.3793], ["Ga", 0.0, 0.0, 0.3793], ["Ga", 0.1667, 0.3333, 0.3793], ["Ga", 0.3333, 0.6667, 0.3793], ["Ga", 0.3333, 0.1667, 0.3793], ["Ga", 0.5, 0.5, 0.3793], ["Ga", 0.6667, 0.8333, 0.3793], ["Ga", 0.5, 0.0, 0.3793], ["Ga", 0.6667, 0.3333, 0.3793], ["Ga", 0.8333, 0.6667, 0.3793], ["Ga", 0.8333, 0.1667, 0.3793], ["N", 0.1667, 0.6667, 0.3656], ["N", 0.3333, 1.0, 0.3656], ["N", 0.1667, 0.1667, 0.3656], ["N", 0.3333, 0.5, 0.3656], ["N", 0.5, 0.8333, 0.3656], ["N", 0.5, 0.3333, 0.3656], ["N", 0.6667, 0.6667, 0.3656], ["N", 0.8333, 1.0, 0.3656], ["N", 0.6667, 0.1667, 0.3656], ["N", 0.8333, 0.5, 0.3656], ["N", 0.0, 0.8333, 0.3656], ["N", 1.0, 0.3333, 0.3656], ["H", 0.3333, 1.0, 0.3437], ["H", 0.1667, 0.1667, 0.3437], ["H", 0.3333, 0.5, 0.3437], ["H", 0.5, 0.8333, 0.3437], ["H", 0.6667, 0.6667, 0.3437], ["H", 0.6667, 0.1667, 0.3437], ["H", 0.8333, 0.5, 0.3437], ["H", 0.0, 0.8333, 0.3437], ["H", 1.0, 0.3333, 0.3437], ["Ga", 0.0012, 0.501, 0.0019], ["Ga", 0.1655, 0.8326, 0.003], ["Ga", 0.0075, 0.0057, 0.9995], ["Ga", 0.1709, 0.3349, 0.9989], ["Ga", 0.3403, 0.6695, 0.0008], ["Ga", 0.3364, 0.1705, 0.9997], ["Ga", 0.5035, 0.5022, 0.0007], ["Ga", 0.6694, 0.8354, 0.9993], ["Ga", 0.5021, 0.005, 0.0018], ["Ga", 0.6722, 0.3358, 0.9984], ["Ga", 0.8336, 0.6714, 0.0006], ["Ga", 0.833, 0.1673, 0.9976], ["N", 0.1709, 0.6671, 0.0142], ["N", 0.3319, 0.0021, 0.0145], ["N", 0.1719, 0.1718, 0.0139], ["N", 0.3356, 0.5004, 0.0141], ["N", 0.5042, 0.8374, 0.0139], ["N", 0.5048, 0.3346, 0.0131], ["N", 0.6684, 0.6701, 0.0143], ["N", 0.8371, 0.003, 0.0124], ["N", 0.6709, 0.1708, 0.0139], ["N", 0.8359, 0.5044, 0.0137], ["N", 0.0011, 0.8369, 0.0146], ["N", 0.0017, 0.3329, 0.0128], ["Ga", 0.1675, 0.6664, 0.0561], ["Ga", 0.3333, 0.001, 0.0561], ["Ga", 0.1675, 0.1675, 0.0555], ["Ga", 0.3332, 0.4994, 0.0557], ["Ga", 0.5009, 0.8338, 0.0557], ["Ga", 0.5009, 0.3333, 0.0552], ["Ga", 0.6669, 0.6674, 0.0558], ["Ga", 0.8338, 0.0007, 0.0548], ["Ga", 0.6681, 0.168, 0.0555], ["Ga", 0.8329, 0.5004, 0.0556], ["Ga", 0.9995, 0.8341, 0.056], ["Ga", 0.0, 0.3322, 0.0551], ["N", 0.0, 0.5, 0.0695], ["N", 0.1667, 0.8333, 0.0695], ["N", 0.0, 0.0, 0.0695], ["N", 0.1667, 0.3333, 0.0695], ["N", 0.3333, 0.6667, 0.0695], ["N", 0.3333, 0.1667, 0.0695], ["N", 0.5, 0.5, 0.0695], ["N", 0.6667, 0.8333, 0.0695], ["N", 0.5, 0.0, 0.0695], ["N", 0.6667, 0.3333, 0.0695], ["N", 0.8333, 0.6667, 0.0695], ["N", 0.8333, 0.1667, 0.0695], ["Ga", 0.0, 0.5, 0.1115], ["Ga", 0.1667, 0.8333, 0.1115], ["Ga", 0.0, 0.0, 0.1115], ["Ga", 0.1667, 0.3333, 0.1115], ["Ga", 0.3333, 0.6667, 0.1115], ["Ga", 0.3333, 0.1667, 0.1115], ["Ga", 0.5, 0.5, 0.1115], ["Ga", 0.6667, 0.8333, 0.1115], ["Ga", 0.5, 0.0, 0.1115], ["Ga", 0.6667, 0.3333, 0.1115], ["Ga", 0.8333, 0.6667, 0.1115], ["Ga", 0.8333, 0.1667, 0.1115], ["N", 0.1667, 0.6667, 0.1252], ["N", 0.3333, 1.0, 0.1252], ["N", 0.1667, 0.1667, 0.1252], ["N", 0.3333, 0.5, 0.1252], ["N", 0.5, 0.8333, 0.1252], ["N", 0.5, 0.3333, 0.1252], ["N", 0.6667, 0.6667, 0.1252], ["N", 0.8333, 1.0, 0.1252], ["N", 0.6667, 0.1667, 0.1252], ["N", 0.8333, 0.5, 0.1252], ["N", 0.0, 0.8333, 0.1252], ["N", 1.0, 0.3333, 0.1252], ["Ga", 0.1667, 0.6667, 0.1673], ["Ga", 0.3333, 1.0, 0.1673], ["Ga", 0.1667, 0.1667, 0.1673], ["Ga", 0.3333, 0.5, 0.1673], ["Ga", 0.5, 0.8333, 0.1673], ["Ga", 0.5, 0.3333, 0.1673], ["Ga", 0.6667, 0.6667, 0.1673], ["Ga", 0.8333, 1.0, 0.1673], ["Ga", 0.6667, 0.1667, 0.1673], ["Ga", 0.8333, 0.5, 0.1673], ["Ga", 0.0, 0.8333, 0.1673], ["Ga", 1.0, 0.3333, 0.1673], ["N", 0.0, 0.5, 0.181], ["N", 0.1667, 0.8333, 0.181], ["N", 0.0, 0.0, 0.181], ["N", 0.1667, 0.3333, 0.181], ["N", 0.3333, 0.6667, 0.181], ["N", 0.3333, 0.1667, 0.181], ["N", 0.5, 0.5, 0.181], ["N", 0.6667, 0.8333, 0.181], ["N", 0.5, 0.0, 0.181], ["N", 0.6667, 0.3333, 0.181], ["N", 0.8333, 0.6667, 0.181], ["N", 0.8333, 0.1667, 0.181], ["Ga", 0.0, 0.5, 0.223], ["Ga", 0.1667, 0.8333, 0.223], ["Ga", 0.0, 0.0, 0.223], ["Ga", 0.1667, 0.3333, 0.223], ["Ga", 0.3333, 0.6667, 0.223], ["Ga", 0.3333, 0.1667, 0.223], ["Ga", 0.5, 0.5, 0.223], ["Ga", 0.6667, 0.8333, 0.223], ["Ga", 0.5, 0.0, 0.223], ["Ga", 0.6667, 0.3333, 0.223], ["Ga", 0.8333, 0.6667, 0.223], ["Ga", 0.8333, 0.1667, 0.223], ["N", 0.1667, 0.6667, 0.2368], ["N", 0.3333, 1.0, 0.2368], ["N", 0.1667, 0.1667, 0.2368], ["N", 0.3333, 0.5, 0.2368], ["N", 0.5, 0.8333, 0.2368], ["N", 0.5, 0.3333, 0.2368], ["N", 0.6667, 0.6667, 0.2368], ["N", 0.8333, 1.0, 0.2368], ["N", 0.6667, 0.1667, 0.2368], ["N", 0.8333, 0.5, 0.2368], ["N", 0.0, 0.8333, 0.2368], ["N", 1.0, 0.3333, 0.2368], ["H", 0.3333, 1.0, 0.2587], ["H", 0.1667, 0.1667, 0.2587], ["H", 0.3333, 0.5, 0.2587], ["H", 0.5, 0.8333, 0.2587], ["H", 0.6667, 0.6667, 0.2587], ["H", 0.6667, 0.1667, 0.2587], ["H", 0.8333, 0.5, 0.2587], ["H", 0.0, 0.8333, 0.2587], ["H", 1.0, 0.3333, 0.2587], ["Ca", 0.9292, 0.6022, 0.7985], ["O", 0.58, 0.5688, 0.901], ["Hf", 0.2535, 0.518, 0.771], ["Hf", 0.0806, 0.188, 0.7203], ["O", 0.1217, 0.5813, 0.7881], ["O", 0.9223, 0.5412, 0.7504], ["Ca", 0.9539, 0.3035, 0.6616], ["Ca", 0.7586, 0.3235, 0.853], ["Ca", 0.5269, 0.6964, 0.7205], ["O", 0.5905, 0.5393, 0.7109], ["O", 0.2184, 0.7667, 0.8619], ["O", 0.1562, 0.6629, 0.9141], ["O", 0.1509, 0.8046, 0.6418], ["O", 0.9224, 0.0504, 0.7487], ["Hf", 0.6082, 0.9182, 0.6665], ["O", 0.035, 0.0264, 0.9605], ["Hf", 0.6614, 0.969, 0.8347], ["O", 0.3315, 0.6901, 0.7431], ["O", 0.2515, 0.3612, 0.7003], ["O", 0.6624, 0.8278, 0.9594], ["O", 0.2579, 0.1096, 0.637], ["O", 0.8699, 0.6713, 0.6986], ["O", 0.0296, 0.5167, 0.6415], ["O", 0.5201, 0.5147, 0.9617], ["O", 0.8719, 0.5113, 0.9096], ["O", 0.1838, 0.3759, 0.804], ["Hf", 0.2108, 0.0368, 0.7764], ["O", 0.392, 0.6896, 0.7995], ["Ca", 0.6242, 0.0083, 0.9302], ["O", 0.209, 0.1337, 0.7417], ["O", 0.6992, 0.8294, 0.6419], ["Hf", 0.9858, 0.6715, 0.9382], ["O", 0.2025, 0.3395, 0.8589], ["Hf", 0.259, 0.2564, 0.8241], ["O", 0.5844, 0.0032, 0.8005], ["Hf", 0.1709, 0.5061, 0.9376], ["Ca", 0.8634, 0.8835, 0.9328], ["O", 0.7803, 0.1171, 0.6425], ["Ca", 0.5983, 0.1966, 0.7804], ["O", 0.3331, 0.5675, 0.9099], ["Hf", 0.4455, 0.8432, 0.774], ["O", 0.0925, 0.0963, 0.8016], ["O", 0.2281, 0.0404, 0.9101], ["Ca", 0.6105, 0.2178, 0.6769], ["O", 0.4828, 0.0136, 0.9634], ["Ca", 0.3634, 0.0216, 0.8695], ["O", 0.0174, 0.3577, 0.9155], ["O", 0.8652, 0.684, 0.6433], ["O", 0.2439, 0.1016, 0.8483], ["Ca", 0.2997, 0.9731, 0.671], ["O", 0.3508, 0.6537, 0.9612], ["O", 0.441, 0.4403, 0.6426], ["Ca", 0.05, 0.9559, 0.8709], ["Ca", 0.5388, 0.3739, 0.9317], ["Ca", 0.6959, 0.6611, 0.855], ["O", 0.0022, 0.0819, 0.9027], ["Ca", 0.8915, 0.8737, 0.6738], ["O", 0.6815, 0.3669, 0.6417], ["Hf", 0.3117, 0.9807, 0.9418], ["O", 0.0071, 0.5093, 0.9612], ["O", 0.3858, 0.2302, 0.7945], ["O", 0.3354, 0.1669, 0.9591], ["O", 0.1579, 0.7931, 0.6971], ["O", 0.9099, 0.2081, 0.7053], ["Ca", 0.985, 0.2499, 0.8746], ["Ca", 0.2483, 0.544, 0.675], ["Ca", 0.2079, 0.5659, 0.8317], ["O", 0.4034, 0.9368, 0.9105], ["O", 0.6203, 0.8744, 0.7541], ["Hf", 0.0191, 0.6407, 0.8759], ["O", 0.4109, 0.22, 0.6865], ["Hf", 0.2797, 0.2606, 0.6642], ["O", 0.7319, 0.8949, 0.6986], ["O", 0.8188, 0.1609, 0.8384], ["O", 0.8505, 0.6956, 0.9612], ["Hf", 0.9194, 0.382, 0.7289], ["O", 0.5704, 0.8139, 0.9067], ["O", 0.4895, 0.992, 0.644], ["O", 0.9878, 0.4707, 0.8554], ["O", 0.1779, 0.3398, 0.9587], ["O", 0.602, 0.0371, 0.7008], ["O", 0.089, 0.3591, 0.7473], ["Hf", 0.0149, 0.6569, 0.6712], ["O", 0.474, 0.4411, 0.8372], ["Hf", 0.1682, 0.1714, 0.9303], ["O", 0.9811, 0.7847, 0.9057], ["Hf", 0.8314, 0.3283, 0.9324], ["O", 0.5958, 0.368, 0.7557], ["Ca", 0.9693, 0.2148, 0.7876], ["O", 0.0847, 0.0961, 0.6834], ["O", 0.3347, 0.3219, 0.909], ["Hf", 0.751, 0.5409, 0.7319], ["Hf", 0.5608, 0.4518, 0.7911], ["O", 0.407, 0.6422, 0.859], ["O", 0.0491, 0.8427, 0.7751], ["O", 0.9139, 0.6934, 0.8486], ["O", 0.7516, 0.8543, 0.8296], ["Ca", 0.1417, 0.7374, 0.7434], ["Ca", 0.8568, 0.8663, 0.7824], ["O", 0.345, 0.9577, 0.7687], ["Hf", 0.3797, 0.7639, 0.8873], ["O", 0.4493, 0.7361, 0.677], ["Ca", 0.4149, 0.3333, 0.7284], ["O", 0.7126, 0.2156, 0.9008], ["O", 0.157, 0.8209, 0.9626], ["O", 0.8147, 0.1707, 0.9583], ["O", 0.6948, 0.3502, 0.9592], ["O", 0.7348, 0.6268, 0.7747], ["O", 0.754, 0.3814, 0.7088], ["O", 0.5112, 0.9363, 0.8611], ["O", 0.1563, 0.3336, 0.6422], ["O", 0.7862, 0.2102, 0.7559], ["Ca", 0.6545, 0.5336, 0.665], ["O", 0.0421, 0.5043, 0.696], ["Hf", 0.746, 0.0396, 0.7288], ["Hf", 0.3887, 0.4659, 0.8769], ["Hf", 0.5153, 0.6582, 0.9361], ["O", 0.6945, 0.3937, 0.8123], ["O", 0.422, 0.4844, 0.7665]]}, "definitions": "The barrier for holes is the channel's valence edge less the insulator's, and that for electrons is the insulator's conduction edge less the channel's. By our own rule, the glass's valence edge passes over one filled level for every 20 anions, which in oxides usually puts it 0.2 to 0.7 eV under the highest, and with nitrogen can put it further. Its conduction edge passes over up to as many empty levels that are spread over fewer than ten atoms.", "run_times": ["r²SCAN and HSE06 on the channel's crystal (4 atoms): 11 s on 16 vCPUs (Intel Xeon).", "melt, quench and vibrations of the glass with PET-MAD, 6 runs (105 atoms): 2,150 to 2,675 s each on 4 vCPUs (AMD EPYC).", "r²SCAN relaxation of the glass in the DFT code, 6 runs (105 atoms): 153 to 1,442 s each on 16 vCPUs (AMD EPYC, Intel Xeon).", "levels of the glass in the DFT code, once with HSE06 and twice with dielectric-dependent PBE0, 6 runs (105 atoms): 426 to 1,017 s each on 16 vCPUs (AMD EPYC, Intel Xeon).", "melt and quench of the insulator on the channel with PET-MAD, 10 runs (287 atoms): 687 to 2,300 s each on 16 vCPUs (AMD EPYC, Intel Xeon).", "r²SCAN relaxation of the stack in the DFT code, 10 runs (377 atoms): 461 to 1,444 s each on 16 vCPUs (AMD EPYC, Intel Xeon)."]}